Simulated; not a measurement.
{"formula": "Cs2Th(AsO4)2", "space_group": "I4_1/amd", "property": "point defect", "of": {"defect": "O vacancy", "site": ["O", "16h", 0, 0.0663, 0.605]}, "method": {"name": "r²SCAN supercell at one k-point, searched from several starting structures in PBEsol, corrected for its size, and set against HSE06's band edges", "program": "VASP 6.6.1, with our DFT code for the band edges and the permittivity, and pydefect 0.10.1 for the correction", "known_error": "Seven anion vacancies' levels were 0.6 eV from measured ones on average; formation energies were 0.5 eV off for Schottky and Frenkel pairs, nearly all in halides, and a like calculation of neutral oxygen vacancies was 0.8 eV off."}, "notes": ["Only the nearest neighbours are listed, so longer bonds may be left out.", "The remaining notes are on the crystal's structure and ground state.", "The gap in r²SCAN is typically 20 to 30% too narrow, by our tests."], "caution": "Some of these results are doubtful; see the notes after them.", "values": {"stable_charges": null, "transition_levels": null, "formation_energy_with_fermi_level_at_valence_band_top_eV": null, "formation_energy_with_fermi_level_in_mid_gap_eV": null}, "structure": {"origin_choice": 2, "cell": {"a": 7.367, "c": 18.557}, "sites": [["Cs", "8c", 0, 0, 0], ["Th", "4b", 0, 0.25, 0.375], ["As", "8e", 0, 0.25, 0.1995], ["O", "16h", 0, 0.0663, 0.605], ["O", "16h", 0, 0.0729, 0.2573]], "relaxed_in": "r²SCAN", "starting_structure": "a measured one from the Crystallography Open Database"}, "ground_state": {"method": "r²SCAN", "program": "our DFT code", "energy_above_hull_meV_per_atom": 0, "magnetic_order": "none"}, "notes_on_the_results": {"notes": ["Charges from +2 to 0 were calculated, in a supercell of 52 atoms whose images lie 10.4 Å apart. There, at one mean-value k-point, away from Γ, VASP relaxed eight defect structures with PBEsol, and then, with r²SCAN, the best at each charge that the defect held. A relaxation stops, often at its first step in the second functional, once it is predicted to gain under 4 meV more in the first or 8 meV in the second, and that gain is counted. One that runs out of steps may have up to 50 meV left. The size correction (after Kumagai and Oba) uses a static permittivity taken as 9.8 to 19.2 by axis. In our DFT code's perturbation theory with r²SCAN a polar vibration is too near zero in frequency to fix the permittivity, and that vibration is taken as real and very soft. Of two sites it is on the one that is lowest at a charge of +2, by 0.81 eV in PBEsol. Its other charges were started only there, and on another site its levels may differ.", "The band edges are HSE06's, by our DFT code, 5.4 eV apart. Aligned by the mean electrostatic potential, HSE06's valence-band top lies 0.80 eV below r²SCAN's, and its conduction-band bottom 0.22 eV above r²SCAN's, whose gap is 4.35 eV with the supercell's settings. These values leave out spin–orbit coupling, which hardly changes the ground state's gap. Unless it is said below, a deep level stays put while those edges move, so its depth changes by that edge's shift.", "The defect's levels aren't settled, since at a charge of +2 the whole cell rearranged. Started from the same rearrangement, the perfect supercell gains nothing that matters in PBEsol, so the rearrangement is the defect's own, and reaches too far for this cell.", "The study goes on without counting those runs of the defect, so none of the numbers below is settled. As the Fermi level rises through the gap, the defect's charge goes from +2 to 0. (+2/0) lies 2.15 eV above the valence-band top and 3.22 eV below the conduction-band bottom. It takes more than one electron at once (negative U), and there the charge +1 lies 0.19 eV higher.", "At a charge of +2, one As atom nearby moves 1.0 Å away from the site, and then has 4 O at 1.66 to 1.90 Å. At a charge of 0, one O atom nearby moves 3.2 Å, to lie between two empty sites, and then has 1 As at 1.71 Å and 1 Th at 2.51 Å, while one other O atom moves 2.8 Å towards the site.", "Formation energy, not settled: 0.69 eV with the Fermi level in mid-gap (−3.60 eV at the valence-band top and 0.69 eV at the conduction-band bottom), under the conditions of growth that favour the defect most, with a chemical potential, counted from the element at 0 K, of −2.14 eV for O, in equilibrium with solid ThO₂ from the Materials Project and solid CsAsO₂ (structure by analogy). Under the conditions that favour it least, it costs 1.04 eV more. Where the energy is below zero, the defect would form until it had moved the Fermi level.", "At a charge of +2 the defect can capture an electron from the conduction-band bottom, which frees 3.03 eV. Its luminescence isn't settled, since its levels aren't, so these numbers are only for information. The atoms then rearrange, by 26.5 amu^½ Å in mass-weighted distance, and give 3.14 eV to phonons, which is more than that, so it gives off no light. Of that relaxation, 0.32 eV is the correction for the cell's size, mostly for the ions' polarisation beyond it. The motion and its forces are only those within the cell. An atom moves by 1.5 Å or more, so that distance is too long if a like site lies nearer. By the forces that set off that motion, the phonons' mean energy is 13 meV, and so the Huang–Rhys factor is 250. The two states' parabolas cross 0.00 eV up, which is the classical barrier to capture without light. Any error in HSE06's gap passes into these energies. This capture is at the level (+2/+1), 2.34 eV above the valence-band top and 3.03 eV below the conduction-band bottom. That isn't among the levels above, since the state at a charge of +1 misses being stable by 0.19 eV where it comes nearest. In that state, with one unpaired electron and 92% of the atoms' spin on one As and three O, one O atom nearby moves 3.1 Å, to lie between two empty sites, and then has 1 As at 1.70 Å and 1 Th at 2.52 Å, while one other O atom moves 2.8 Å towards the site.", "At a charge of +2 at least one starting structure didn't settle, or rearranged the whole cell, and is left out. No run was made at a negative charge, since the search stops where PBEsol shows no level of the defect's own for more electrons, so such a state isn't ruled out.", "These further numbers aren't settled. Another state at a charge of +2 isn't counted, since the whole cell rearranged. If it is counted, then by r²SCAN's own states, at +2, +1 and 0, (+2/0) lies 2.26 eV above the valence-band top."]}, "run_times": {"this_property": ["Our DFT code, r²SCAN single point (26 atoms, 3×3×3 k-mesh): 15 s on 4 vCPUs (Intel Xeon).", "Our DFT code, HSE06 single point with band energies (26 atoms, 9 k-points, bands at 1 k-point): 50 s on 16 vCPUs (Intel Xeon).", "Our DFT code, r²SCAN single point with band energies (26 atoms, 75 k-points, bands at 4 k-points): 23 s on 4 vCPUs (Intel Xeon).", "Our DFT code, r²SCAN DFPT Γ-point phonons, permittivity and Born charges with their ground state (26 atoms, 3×3×3 k-mesh, further k-points of its own for the field's response): 60 s on 16 vCPUs (AMD EPYC).", "pydefect, finite-size charge corrections, 18 runs: 2 to 6 s each on 4 vCPUs (AMD EPYC), summing to 48 s.", "Its runs, timed or not, include those on the perfect crystal, and any on an element, but not those behind its hull of competing phases."]}}